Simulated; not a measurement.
{"pair": "Ni–Y", "atomic_numbers": [28, 39], "series": ["Short-range repulsion between Ni and another atom", "Short-range repulsion between Y and another atom"], "about": "The energy of two neutral atoms as they're pushed together, over that of the separate atoms in the same method. It sets how an ion scatters and slows in plasma etching, sputtering and implantation. Each value is that of the lowest electronic state found with the nuclei at rest. A real collision can be too fast to stay in that state, and can eject electrons, and in a solid the neighbours change the last few eV.", "method": "All-electron calculations in PySCF, spin-unrestricted, with scalar relativity (spin-free X2C), Gaussian nuclei, density fitting and no spin–orbit coupling. The basis is Dyall's uncontracted all-electron triple-zeta one, to which we added even-tempered diffuse functions, and d and f functions in its gaps. It has no counterpoise correction. Of the functionals, r²SCAN is the main one, and only ωB97M-V has a term for dispersion.", "search": "At each distance r²SCAN searched the spins and the numbers of filled σ, π, δ and φ orbitals, in the like double-zeta basis, with real orbitals and the symmetry C2v. It moved one electron at a time, tried the neighbouring distances' configurations and orbitals, and tried opposite spins on the two atoms. The other methods ranked up to twelve of its configurations within 2 eV of its lowest, in that basis. Its own lowest few and each of theirs were then run in the triple-zeta basis, where each method gives its lowest. They all start from r²SCAN's orbitals, so they can miss a state that it puts higher or lacks, as where Hartree–Fock would part the two spins further, or slide into another of the same symmetry. No solution's stability was tested, so one may be a saddle point, and too high. For each free atom, up to eight within 2 eV were run in every method. A d-block atom was also run from every high-spin filling of its s and d orbitals, and of their hybrids. Under about 100 eV, Hartree–Fock then made a like search of its own for the pair, and gives the lower of its two results. MP2 and CCSD(T) weren't run on that search's states.", "correlated_methods": "CCSD(T) is unrestricted MP2 in the triple-zeta basis, plus the difference between CCSD(T) and MP2 in the double-zeta one, without its highest empty orbitals. For the pair it's the lowest over the configurations that are lowest in r²SCAN, ωB97M-V or MP2. A run with an amplitude over 0.6 has broken down, and isn't counted, for the pair or for an atom. CCSD(T) also needs the same Hartree–Fock determinant in both bases. So under 100 eV it isn't given where a jump in the difference between their MP2 correlation energies suggests otherwise, as at about 0.2% of points. MP2 and CCSD(T) correlate the outer 27 of the 67 electrons, and are given only at distances where a gap still lies between those and the rest. In MP2 tests of four heavy pairs that freeze shallow shells, that raised the repulsion by up to 4% at 20 to 110 eV, and by up to 16% at a few eV.", "formulas": "ZBL, Kr–C and Molière aren't calculations of this pair. They're the general screened Coulomb formulas that simulators of sputtering and implantation use, with the last two on Firsov's screening length, as in SDTrimSP's manual (Mutzke et al., report IPP 2019-02).", "numerical_checks": "A sample of 89 pairs was searched again, about twice as widely. Atoms with open d shells are the hardest to search, and there is one such atom in 39 of those pairs, and two in 14. Of the sample's 1845 distances, the second search was over 0.05 eV lower at 5 (at worst by 0.08 eV, for Mg–La at 2.2 Å, or 4% of its energy of 2.11 eV), and the first at 4 (at worst by 0.12 eV, for Br–Zr at 2 Å, or 7.1% of its energy of -1.67 eV). At 24 test geometries of 12 pairs, a much finer grid, exact integrals on the same density, and dropping fewer nearly dependent functions each moved r²SCAN's repulsion by at most 0.004 eV, and at most 0.7%.", "lab_check": "This sort of pair hasn't been checked against measurements, which we have only for pairs of noble gases. Pairs of noble gases missed our check against 26 curves of 14 pairs, which were fitted to the scattering of fast beams between 1954 and 1974, and mostly come from one review (Leonas, Sov. Phys. Usp. 15, 266 (1973)). At the middles of those curves, from 0.4 to 78 eV, r²SCAN's closest approach is off by a mean 5.4% (the mark was 5%, the signed mean is +3.7% and the worst 13%), CCSD(T)'s by 5.4% and the ZBL formula's by 9.7%. In its changes between pairs, of a mean 0.61 Å, r²SCAN is off by 21% (the mark was a third), with the right sign in 219 of the 222 over 0.1 Å.", "doubts": ["Some of these results are doubtful; see the notes after them."], "free_atoms_in_r²SCAN": {"Ni": {"spin": 2, "highest_filled_level_eV": -4.99}, "Y": {"spin": 1, "highest_filled_level_eV": -3.2}}, "energies_eV": [{"distance_Å": 0.25, "r²SCAN": 11062.7, "LDA": 11039.6, "PBE0": 11056.2, "ωB97M-V": 11062.3, "Hartree–Fock": 11068.3, "ZBL": 11216.1, "Kr–C": 11002.6, "Molière": 11037.3}, {"distance_Å": 0.3, "r²SCAN": 7197.6, "LDA": 7179.8, "PBE0": 7192.9, "ωB97M-V": 7197.8, "Hartree–Fock": 7203.8, "ZBL": 7256.3, "Kr–C": 7163.3, "Molière": 7449.8}, {"distance_Å": 0.35, "r²SCAN": 4788.2, "LDA": 4774.5, "PBE0": 4785.0, "ωB97M-V": 4788.8, "Hartree–Fock": 4792.6, "MP2": 4792.4, "CCSD(T)": 4791.8, "ZBL": 4901.3, "Kr–C": 4857.3, "Molière": 5261.7}, {"distance_Å": 0.4, "r²SCAN": 3336.7, "LDA": 3325.2, "PBE0": 3335.1, "ωB97M-V": 3338.1, "Hartree–Fock": 3344.4, "MP2": 3341.0, "CCSD(T)": 3341.5, "ZBL": 3424.0, "Kr–C": 3397.7, "Molière": 3836.5}, {"distance_Å": 0.45, "r²SCAN": 2387.2, "LDA": 2376.8, "PBE0": 2385.7, "ωB97M-V": 2388.4, "Hartree–Fock": 2395.2, "MP2": 2391.1, "CCSD(T)": 2391.5, "ZBL": 2457.5, "Kr–C": 2436.9, "Molière": 2862.1}, {"distance_Å": 0.5, "r²SCAN": 1738.4, "LDA": 1729.4, "PBE0": 1736.7, "ωB97M-V": 1739.3, "Hartree–Fock": 1743.7, "MP2": 1742.0, "CCSD(T)": 1741.6, "ZBL": 1803.3, "Kr–C": 1784.3, "Molière": 2171.6}, {"distance_Å": 0.6, "r²SCAN": 979.3, "LDA": 973.2, "PBE0": 978.7, "ωB97M-V": 980.9, "Hartree–Fock": 984.2, "MP2": 983.1, "CCSD(T)": 982.7, "ZBL": 1022.8, "Kr–C": 1005.8, "Molière": 1295.6}, {"distance_Å": 0.7, "r²SCAN": 537.8, "LDA": 533.2, "PBE0": 537.3, "ωB97M-V": 538.8, "Hartree–Fock": 541.6, "MP2": 538.6, "CCSD(T)": 538.8, "ZBL": 611.2, "Kr–C": 597.2, "Molière": 798.7}, {"distance_Å": 0.8, "r²SCAN": 298.7, "LDA": 295.3, "PBE0": 298.5, "ωB97M-V": 299.7, "Hartree–Fock": 302.3, "MP2": 298.6, "CCSD(T)": 299.1, "ZBL": 379.7, "Kr–C": 368.7, "Molière": 503.4}, {"distance_Å": 0.9, "r²SCAN": 172.6, "LDA": 169.7, "PBE0": 172.6, "ωB97M-V": 173.5, "Hartree–Fock": 176.7, "MP2": 172.1, "CCSD(T)": 172.9, "ZBL": 243.1, "Kr–C": 234.4, "Molière": 322.6}, {"distance_Å": 1.0, "r²SCAN": 102.6, "LDA": 100.1, "PBE0": 102.8, "ωB97M-V": 103.6, "Hartree–Fock": 107.4, "MP2": 101.8, "CCSD(T)": 103.0, "ZBL": 159.5, "Kr–C": 152.4, "Molière": 209.3}, {"distance_Å": 1.1, "r²SCAN": 61.54, "LDA": 59.18, "PBE0": 61.89, "ωB97M-V": 62.62, "Hartree–Fock": 67.06, "MP2": 60.36, "CCSD(T)": 62.09, "ZBL": 106.9, "Kr–C": 100.8, "Molière": 137.2}, {"distance_Å": 1.2, "r²SCAN": 36.43, "LDA": 34.18, "PBE0": 36.91, "ωB97M-V": 37.6, "Hartree–Fock": 42.53, "MP2": 34.79, "CCSD(T)": 37.06, "ZBL": 73.02, "Kr–C": 67.5, "Molière": 90.71}, {"distance_Å": 1.3, "r²SCAN": 20.84, "LDA": 18.69, "PBE0": 21.46, "ωB97M-V": 22.11, "Hartree–Fock": 27.41, "MP2": 18.75, "CCSD(T)": 21.5, "ZBL": 50.72, "Kr–C": 45.69, "Molière": 60.38}, {"distance_Å": 1.4, "r²SCAN": 11.25, "LDA": 9.137, "PBE0": 11.96, "ωB97M-V": 12.49, "Hartree–Fock": 18.19, "MP2": 8.76, "CCSD(T)": 11.78, "ZBL": 35.77, "Kr–C": 31.18, "Molière": 40.43}, {"distance_Å": 1.5, "r²SCAN": 5.398, "LDA": 3.251, "PBE0": 6.113, "ωB97M-V": 6.607, "Hartree–Fock": 12.66, "MP2": 2.632, "CCSD(T)": 5.813, "ZBL": 25.59, "Kr–C": 21.43, "Molière": 27.21}, {"distance_Å": 1.6, "r²SCAN": 1.799, "LDA": -0.294, "PBE0": 2.583, "ωB97M-V": 3.065, "Hartree–Fock": 9.432, "MP2": -1.071, "CCSD(T)": 2.198, "ZBL": 18.55, "Kr–C": 14.8, "Molière": 18.4}, {"distance_Å": 1.8, "r²SCAN": -1.633, "LDA": -3.628, "PBE0": -0.756, "ωB97M-V": -0.278, "Hartree–Fock": 5.899, "MP2": -4.562, "CCSD(T)": -1.272, "ZBL": 10.09, "Kr–C": 7.161, "Molière": 8.504}, {"distance_Å": 2.0, "r²SCAN": -2.74, "LDA": -4.651, "PBE0": -1.824, "ωB97M-V": -1.348, "Hartree–Fock": 3.411, "MP2": -5.775, "CCSD(T)": -2.429, "ZBL": 5.709, "Kr–C": 3.512, "Molière": 3.98}], "closest_approach": {"about": "The turning point of a head-on collision with that energy in the centre-of-mass frame, by interpolating each method's energies.", "values": [{"energy_eV": 1, "distance_Å": {"r²SCAN": 1.632, "LDA": 1.557, "PBE0": 1.669, "ωB97M-V": 1.696, "MP2": 1.538, "CCSD(T)": 1.649, "ZBL": 2.681, "Kr–C": 2.36, "Molière": 2.371}, "formulas'_errors_in_%_of_r²SCAN's_distance": {"ZBL": 64.3, "Kr–C": 44.6, "Molière": 45.3}, "of_the_methods_but_Hartree–Fock": {"spread_in_%_of_r²SCAN's_distance": 9.7, "against_ZBL": "all stop the atoms closer together"}}, {"energy_eV": 3, "distance_Å": {"r²SCAN": 1.56, "LDA": 1.506, "PBE0": 1.585, "ωB97M-V": 1.602, "MP2": 1.492, "CCSD(T)": 1.573, "ZBL": 2.24, "Kr–C": 2.045, "Molière": 2.075}, "formulas'_errors_in_%_of_r²SCAN's_distance": {"ZBL": 43.6, "Kr–C": 31.0, "Molière": 33.0}, "of_the_methods_but_Hartree–Fock": {"spread_in_%_of_r²SCAN's_distance": 7.1, "against_ZBL": "all stop the atoms closer together"}}, {"energy_eV": 10, "distance_Å": {"r²SCAN": 1.418, "LDA": 1.389, "PBE0": 1.428, "ωB97M-V": 1.436, "Hartree–Fock": 1.579, "MP2": 1.385, "CCSD(T)": 1.425, "ZBL": 1.803, "Kr–C": 1.707, "Molière": 1.758}, "formulas'_errors_in_%_of_r²SCAN's_distance": {"ZBL": 27.2, "Kr–C": 20.4, "Molière": 24.0}, "of_the_methods_but_Hartree–Fock": {"spread_in_%_of_r²SCAN's_distance": 3.7, "against_ZBL": "all stop the atoms closer together"}}, {"energy_eV": 30, "distance_Å": {"r²SCAN": 1.236, "LDA": 1.223, "PBE0": 1.239, "ωB97M-V": 1.243, "Hartree–Fock": 1.279, "MP2": 1.225, "CCSD(T)": 1.24, "ZBL": 1.452, "Kr–C": 1.41, "Molière": 1.475}, "formulas'_errors_in_%_of_r²SCAN's_distance": {"ZBL": 17.5, "Kr–C": 14.1, "Molière": 19.4}, "of_the_methods_but_Hartree–Fock": {"spread_in_%_of_r²SCAN's_distance": 1.7, "against_ZBL": "all stop the atoms closer together"}}, {"energy_eV": 100, "distance_Å": {"r²SCAN": 1.005, "LDA": 1.0, "PBE0": 1.005, "ωB97M-V": 1.007, "Hartree–Fock": 1.015, "MP2": 1.003, "CCSD(T)": 1.006, "ZBL": 1.117, "Kr–C": 1.102, "Molière": 1.176}, "formulas'_errors_in_%_of_r²SCAN's_distance": {"ZBL": 11.2, "Kr–C": 9.6, "Molière": 17.0}, "of_the_methods_but_Hartree–Fock": {"spread_in_%_of_r²SCAN's_distance": 0.7, "against_ZBL": "all stop the atoms closer together"}}, {"energy_eV": 300, "distance_Å": {"r²SCAN": 0.799, "LDA": 0.797, "PBE0": 0.799, "ωB97M-V": 0.8, "Hartree–Fock": 0.801, "MP2": 0.799, "CCSD(T)": 0.799, "ZBL": 0.852, "Kr–C": 0.845, "Molière": 0.917}, "formulas'_errors_in_%_of_r²SCAN's_distance": {"ZBL": 6.6, "Kr–C": 5.7, "Molière": 14.7}, "of_the_methods_but_Hartree–Fock": {"spread_in_%_of_r²SCAN's_distance": 0.3, "against_ZBL": "all stop the atoms closer together"}}, {"energy_eV": 1000, "distance_Å": {"r²SCAN": 0.596, "LDA": 0.595, "PBE0": 0.596, "ωB97M-V": 0.597, "Hartree–Fock": 0.597, "MP2": 0.597, "CCSD(T)": 0.597, "ZBL": 0.604, "Kr–C": 0.601, "Molière": 0.653}, "formulas'_errors_in_%_of_r²SCAN's_distance": {"ZBL": 1.3, "Kr–C": 0.8, "Molière": 9.5}, "of_the_methods_but_Hartree–Fock": {"spread_in_%_of_r²SCAN's_distance": 0.3, "against_ZBL": "all stop the atoms closer together"}}, {"energy_eV": 3000, "distance_Å": {"r²SCAN": 0.4155, "LDA": 0.415, "PBE0": 0.4155, "ωB97M-V": 0.4156, "Hartree–Fock": 0.4159, "MP2": 0.4157, "CCSD(T)": 0.4158, "ZBL": 0.4195, "Kr–C": 0.4183, "Molière": 0.4417}, "formulas'_errors_in_%_of_r²SCAN's_distance": {"ZBL": 1.0, "Kr–C": 0.7, "Molière": 6.3}, "of_the_methods_but_Hartree–Fock": {"spread_in_%_of_r²SCAN's_distance": 0.2, "against_ZBL": "all stop the atoms closer together"}}]}, "momentum_transfer_cross_section": {"about": "The classical scattering integral of 1 − cos θ over the impact area, at that energy in the centre-of-mass frame, by our own quadrature. A calculated curve counts only where it's positive, so the pair's attraction is left out. The nuclear stopping is the energy that the moving atom loses to one at rest, integrated over the impact area, and so is that area times half its loss in a head-on collision. It's for the elements' mean masses, and leaves out electronic stopping.", "values": [{"energy_eV": 100, "area_Å²": {"r²SCAN": 3.65, "LDA": 3.61, "PBE0": 3.65, "ωB97M-V": 3.66, "MP2": 3.64, "CCSD(T)": 3.66, "ZBL": 4.6, "Kr–C": 4.45, "Molière": 5.0}, "formulas'_errors_in_%_of_r²SCAN's_area": {"ZBL": 26.0, "Kr–C": 21.9, "Molière": 36.9}, "nuclear_stopping": {"Ni on Y": {"energy_in_the_laboratory_eV": 166, "eV_Å²": {"r²SCAN": 290.0, "ZBL": 366.0}}, "Y on Ni": {"energy_in_the_laboratory_eV": 251, "eV_Å²": {"r²SCAN": 440.0, "ZBL": 554.0}}}}, {"energy_eV": 300, "area_Å²": {"r²SCAN": 2.35, "LDA": 2.34, "PBE0": 2.35, "ωB97M-V": 2.36, "MP2": 2.36, "CCSD(T)": 2.36, "ZBL": 2.75, "Kr–C": 2.7, "Molière": 3.14}, "formulas'_errors_in_%_of_r²SCAN's_area": {"ZBL": 16.7, "Kr–C": 14.6, "Molière": 33.5}, "nuclear_stopping": {"Ni on Y": {"energy_in_the_laboratory_eV": 498, "eV_Å²": {"r²SCAN": 562.0, "ZBL": 655.0}}, "Y on Ni": {"energy_in_the_laboratory_eV": 754, "eV_Å²": {"r²SCAN": 851.0, "ZBL": 993.0}}}}, {"energy_eV": 1000, "area_Å²": {"r²SCAN": 1.36, "LDA": 1.35, "PBE0": 1.36, "ωB97M-V": 1.36, "MP2": 1.36, "CCSD(T)": 1.36, "ZBL": 1.44, "Kr–C": 1.42, "Molière": 1.69}, "formulas'_errors_in_%_of_r²SCAN's_area": {"ZBL": 6.0, "Kr–C": 4.7, "Molière": 24.3}, "nuclear_stopping": {"Ni on Y": {"energy_in_the_laboratory_eV": 1660, "eV_Å²": {"r²SCAN": 1080.0, "ZBL": 1140.0}}, "Y on Ni": {"energy_in_the_laboratory_eV": 2515, "eV_Å²": {"r²SCAN": 1640.0, "ZBL": 1730.0}}}}, {"energy_eV": 3000, "area_Å²": {"r²SCAN": 0.713, "LDA": 0.711, "PBE0": 0.713, "ωB97M-V": 0.713, "MP2": 0.714, "CCSD(T)": 0.714, "ZBL": 0.725, "Kr–C": 0.721, "Molière": 0.831}, "formulas'_errors_in_%_of_r²SCAN's_area": {"ZBL": 1.8, "Kr–C": 1.1, "Molière": 16.6}, "nuclear_stopping": {"Ni on Y": {"energy_in_the_laboratory_eV": 4981, "eV_Å²": {"r²SCAN": 1700.0, "ZBL": 1730.0}}, "Y on Ni": {"energy_in_the_laboratory_eV": 7544, "eV_Å²": {"r²SCAN": 2580.0, "ZBL": 2620.0}}}}]}, "electronic_states": {"about": "In r²SCAN. The screening is the energy as a share of the bare nuclei's repulsion. The spin is the excess of electrons with one spin over those with the other, or 2S. Where S² is well over S(S + 1), the determinant mixes several spin states, and its spin needn't be the true ground state's. Other methods' spins are given where their lowest configuration's differs. A dipole is positive if the second atom's end is. The next configuration's energy is over the lowest's, and is given only where one that was run lies within 1 eV. It has to differ in its numbers of σ, π, δ or φ electrons, or of doubly filled orbitals.", "values": [{"distance_Å": 0.25, "screening": 0.176, "electrons": "27 σ, 28 π, 12 δ", "spin": 1, "S²": 0.75, "highest_filled_level_eV": -4.31, "dipole_D": 1.83, "starts_tried": 6}, {"distance_Å": 0.3, "screening": 0.137, "electrons": "28 σ, 27 π, 12 δ", "spin": 1, "S²": 0.76, "highest_filled_level_eV": -3.92, "dipole_D": 5.76, "starts_tried": 10}, {"distance_Å": 0.35, "screening": 0.107, "electrons": "28 σ, 27 π, 12 δ", "spin": 1, "S²": 0.76, "highest_filled_level_eV": -4.74, "dipole_D": 5.11, "starts_tried": 10}, {"distance_Å": 0.4, "screening": 0.0849, "electrons": "27 σ, 28 π, 12 δ", "spin": 1, "S²": 0.76, "highest_filled_level_eV": -6.04, "dipole_D": 3.49, "next_configuration_eV": 0.59, "starts_tried": 9}, {"distance_Å": 0.45, "screening": 0.0683, "electrons": "28 σ, 28 π, 11 δ", "spin": 1, "S²": 0.75, "highest_filled_level_eV": -4.74, "dipole_D": 2.18, "next_configuration_eV": 0.69, "starts_tried": 17}, {"distance_Å": 0.5, "screening": 0.0553, "electrons": "28 σ, 28 π, 11 δ", "spin": 1, "S²": 0.75, "highest_filled_level_eV": -3.24, "dipole_D": 1.56, "next_configuration_eV": 0.96, "starts_tried": 20}, {"distance_Å": 0.6, "screening": 0.0374, "electrons": "29 σ, 28 π, 10 δ", "spin": 3, "S²": 3.76, "highest_filled_level_eV": -3.24, "dipole_D": 0.56, "next_configuration_eV": 0.11, "starts_tried": 27}, {"distance_Å": 0.7, "screening": 0.0239, "electrons": "30 σ, 29 π, 8 δ", "spin": 1, "S²": 0.8, "highest_filled_level_eV": -2.89, "dipole_D": 2.77, "next_configuration_eV": 0.37, "starts_tried": 21}, {"distance_Å": 0.8, "screening": 0.0152, "electrons": "30 σ, 29 π, 8 δ", "spin": 1, "S²": 0.78, "highest_filled_level_eV": -2.78, "dipole_D": 3.56, "next_configuration_eV": 0.4, "starts_tried": 19}, {"distance_Å": 0.9, "screening": 0.00988, "electrons": "30 σ, 29 π, 8 δ", "spin": 1, "S²": 0.78, "highest_filled_level_eV": -2.82, "dipole_D": 4.16, "next_configuration_eV": 0.43, "starts_tried": 14}, {"distance_Å": 1.0, "screening": 0.00653, "electrons": "30 σ, 29 π, 8 δ", "spin": 1, "S²": 0.8, "highest_filled_level_eV": -2.9, "dipole_D": 4.42, "next_configuration_eV": 0.43, "starts_tried": 14}, {"distance_Å": 1.1, "screening": 0.00431, "electrons": "30 σ, 29 π, 8 δ", "spin": 1, "S²": 0.83, "highest_filled_level_eV": -2.97, "dipole_D": 4.39, "next_configuration_eV": 0.39, "starts_tried": 18}, {"distance_Å": 1.2, "screening": 0.00278, "electrons": "30 σ, 29 π, 8 δ", "spin": 1, "S²": 0.89, "highest_filled_level_eV": -3.0, "dipole_D": 4.16, "next_configuration_eV": 0.32, "starts_tried": 18}, {"distance_Å": 1.3, "screening": 0.00172, "electrons": "30 σ, 29 π, 8 δ", "spin": 1, "S²": 0.95, "highest_filled_level_eV": -2.99, "dipole_D": 3.94, "next_configuration_eV": 0.22, "starts_tried": 18}, {"distance_Å": 1.4, "screening": 0.001, "electrons": "30 σ, 29 π, 8 δ", "spin": 1, "S²": 0.97, "highest_filled_level_eV": -2.92, "dipole_D": 3.86, "next_configuration_eV": 0.1, "starts_tried": 18}, {"distance_Å": 1.5, "screening": 0.000515, "electrons": "31 σ, 28 π, 8 δ", "spin": 1, "S²": 0.76, "highest_filled_level_eV": -3.22, "dipole_D": 1.6, "next_configuration_eV": 0.04, "starts_tried": 18}, {"distance_Å": 1.6, "screening": 0.000183, "electrons": "31 σ, 28 π, 8 δ", "spin": 1, "S²": 0.76, "highest_filled_level_eV": -3.25, "dipole_D": 1.66, "next_configuration_eV": 0.19, "starts_tried": 18}, {"distance_Å": 1.8, "screening": -0.000187, "electrons": "31 σ, 28 π, 8 δ", "spin": 1, "S²": 0.76, "highest_filled_level_eV": -3.31, "dipole_D": 1.78, "next_configuration_eV": 0.48, "starts_tried": 14}, {"distance_Å": 2.0, "screening": -0.000348, "electrons": "31 σ, 28 π, 8 δ", "spin": 1, "S²": 0.77, "highest_filled_level_eV": -3.41, "dipole_D": 2.01, "next_configuration_eV": 0.72, "starts_tried": 14}]}, "convergence_with_the_basis": [{"distance_Å": 0.4, "r²SCAN_eV": {"double_zeta": 3377.2, "triple_zeta": 3336.7, "quadruple_zeta": 3332.8}, "triple_over_quadruple_in_%": 0.1}, {"distance_Å": 0.8, "r²SCAN_eV": {"double_zeta": 301.1, "triple_zeta": 298.7, "quadruple_zeta": 298.3}, "triple_over_quadruple_in_%": 0.1}, {"distance_Å": 1.2, "r²SCAN_eV": {"double_zeta": 36.94, "triple_zeta": 36.43, "quadruple_zeta": 36.22}, "triple_over_quadruple_in_%": 0.6}, {"distance_Å": 1.6, "r²SCAN_eV": {"double_zeta": 1.875, "triple_zeta": 1.799, "quadruple_zeta": 1.784}, "triple_over_quadruple_in_%": 0.8}], "against_VASP": {"about": "How close VASP's PAW files can come. These are other runs than those above: r²SCAN without spin and with Fermi smearing of 0.3 eV, for the pair and its atoms, so that both codes treat spin and occupations alike. The values are free energies. VASP had its PBE-made files, a cubic box of 11 Å and the stated cutoff. Its error is against PySCF with all electrons, and includes those of its frozen cores, its overlapping spheres, its cutoff and its box, and that of PySCF's basis. The box's reached 3.5% in tests with Cs, at 3 eV. VASP's error is given as a percentage only where the all-electron repulsion is over 3 eV. A null is a run that didn't converge or finish, as VASP's may not where its spheres overlap far.", "values": [{"distance_Å": 0.9, "all_electrons_eV": 172.0, "VASP_eV": {"Ni and Y_sv at 400 eV": 155.1, "Ni_pv and Y_sv at 400 eV": 241.7, "Ni_sv_GW and Y_sv_GW at 900 eV": 201.5}, "error_in_%": {"Ni and Y_sv at 400 eV": -9.9, "Ni_pv and Y_sv at 400 eV": 40.5, "Ni_sv_GW and Y_sv_GW at 900 eV": 17.1}}, {"distance_Å": 1.0, "all_electrons_eV": 102.1, "VASP_eV": {"Ni and Y_sv at 400 eV": 87.86, "Ni_pv and Y_sv at 400 eV": 150.5, "Ni_sv_GW and Y_sv_GW at 900 eV": 114.1}, "error_in_%": {"Ni and Y_sv at 400 eV": -13.9, "Ni_pv and Y_sv at 400 eV": 47.4, "Ni_sv_GW and Y_sv_GW at 900 eV": 11.8}}, {"distance_Å": 1.1, "all_electrons_eV": 61.0, "VASP_eV": {"Ni and Y_sv at 400 eV": 51.47, "Ni_pv and Y_sv at 400 eV": 97.16, "Ni_sv_GW and Y_sv_GW at 900 eV": 64.66}, "error_in_%": {"Ni and Y_sv at 400 eV": -15.6, "Ni_pv and Y_sv at 400 eV": 59.3, "Ni_sv_GW and Y_sv_GW at 900 eV": 6.0}}, {"distance_Å": 1.2, "all_electrons_eV": 35.86, "VASP_eV": {"Ni and Y_sv at 400 eV": 33.13, "Ni_pv and Y_sv at 400 eV": 59.83, "Ni_sv_GW and Y_sv_GW at 900 eV": 36.64}, "error_in_%": {"Ni and Y_sv at 400 eV": -7.6, "Ni_pv and Y_sv at 400 eV": 66.8, "Ni_sv_GW and Y_sv_GW at 900 eV": 2.2}}, {"distance_Å": 1.3, "all_electrons_eV": 20.25, "VASP_eV": {"Ni and Y_sv at 400 eV": 21.24, "Ni_pv and Y_sv at 400 eV": 33.41, "Ni_sv_GW and Y_sv_GW at 900 eV": 20.27}, "error_in_%": {"Ni and Y_sv at 400 eV": 4.9, "Ni_pv and Y_sv at 400 eV": 65.0, "Ni_sv_GW and Y_sv_GW at 900 eV": 0.1}}, {"distance_Å": 1.4, "all_electrons_eV": 10.61, "VASP_eV": {"Ni and Y_sv at 400 eV": 12.25, "Ni_pv and Y_sv at 400 eV": 16.79, "Ni_sv_GW and Y_sv_GW at 900 eV": 10.52}, "error_in_%": {"Ni and Y_sv at 400 eV": 15.5, "Ni_pv and Y_sv at 400 eV": 58.3, "Ni_sv_GW and Y_sv_GW at 900 eV": -0.8}}, {"distance_Å": 1.5, "all_electrons_eV": 4.731, "VASP_eV": {"Ni and Y_sv at 400 eV": 6.043, "Ni_pv and Y_sv at 400 eV": 7.298, "Ni_sv_GW and Y_sv_GW at 900 eV": 4.686}, "error_in_%": {"Ni and Y_sv at 400 eV": 27.7, "Ni_pv and Y_sv at 400 eV": 54.3, "Ni_sv_GW and Y_sv_GW at 900 eV": -0.9}}, {"distance_Å": 1.6, "all_electrons_eV": 1.202, "VASP_eV": {"Ni and Y_sv at 400 eV": 2.058, "Ni_pv and Y_sv at 400 eV": 2.204, "Ni_sv_GW and Y_sv_GW at 900 eV": 1.203}}, {"distance_Å": 1.8, "all_electrons_eV": -2.115, "VASP_eV": {"Ni and Y_sv at 400 eV": -1.8, "Ni_pv and Y_sv at 400 eV": -1.892, "Ni_sv_GW and Y_sv_GW at 900 eV": -2.087}}, {"distance_Å": 2.0, "all_electrons_eV": -3.158, "VASP_eV": {"Ni and Y_sv at 400 eV": -3.011, "Ni_pv and Y_sv at 400 eV": -3.056, "Ni_sv_GW and Y_sv_GW at 900 eV": -3.126}}, {"distance_Å": 2.2, "all_electrons_eV": -3.298, "VASP_eV": {"Ni and Y_sv at 400 eV": -3.215, "Ni_pv and Y_sv at 400 eV": -3.244, "Ni_sv_GW and Y_sv_GW at 900 eV": -3.264}}]}, "notes_on_the_results": {"doubts": ["The free Ni atom was run several times, for different pairs, and ended in determinants within 0.001 eV of each other, which differ in how its open shell is filled. Their highest filled levels run from -5.02 to -4.99 eV, so that level is unsure by 0.6%.", "At 1, 1.1, 1.2 Å a coupled-cluster amplitude is over 0.25, so one determinant describes the pair poorly, and MP2 and CCSD(T) are less sure there.", "At 1.3, 1.4, 1.5, 1.6, 1.8, 2 Å MP2 is over 1.5 eV and over 10% from CCSD(T), so its second order isn't enough there."]}, "run_times": ["a free atom's levels in PySCF, in r²SCAN and then Hartree–Fock, to choose its frozen core, 2 runs (1 atoms): 4 to 14 s each on 16 vCPUs (AMD EPYC).", "all-electron runs of a free atom in PySCF: a search of its configurations in r²SCAN, and then LDA, PBE0, ωB97M-V, Hartree–Fock, MP2 and CCSD(T), 2 runs (1 atoms): 101 to 200 s each on 16 vCPUs (AMD EPYC).", "all-electron runs of the pair at each distance in PySCF: a search of its configurations in r²SCAN, and then LDA, PBE0, ωB97M-V, Hartree–Fock, MP2 and CCSD(T) (2 atoms): 5,077 s on 32 vCPUs (AMD EPYC).", "a search of the pair's configurations, in all-electron Hartree–Fock in PySCF (2 atoms): 1,857 s on 16 vCPUs (AMD EPYC).", "all-electron runs of a free atom in PySCF, from each high-spin filling of its s and d orbitals: r²SCAN, LDA, PBE0, ωB97M-V, Hartree–Fock, MP2 and CCSD(T), 2 runs (1 atoms): 120 to 191 s each on 16 vCPUs (AMD EPYC).", "all-electron r²SCAN single points without spin in PySCF, of the pair and its atoms (2 atoms): 190 s on 16 vCPUs (AMD EPYC)."]}